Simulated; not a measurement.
{"formula": "TlGeCl3", "space_group": "P2_1/m", "property": "Bader charges", "method": {"name": "r²SCAN+rVV10, with Bader's analysis of the density", "program": "our DFT code", "known_error": "In our tests on over 100 crystals, our DFT code's and VASP's mean charges of an element differed by 0.01 e in the median, and by about 0.3 e at most, in perchlorates, where our DFT code's match a calculation with all the electrons."}, "notes": ["A Bader charge is not an oxidation state: in a salt it's usually smaller, and in an alloy it also counts how the atoms share the space.", "Our own script averages the atoms' charges, and gives any maximum of the density on a bond between two like atoms of a non-metal or metalloid to those atoms.", "The values leave out spin–orbit coupling.", "The remaining notes are on the crystal's structure and ground state.", "Without spin–orbit coupling, the gap in r²SCAN+rVV10 of a halide of Tl or Pb is typically about 10% too narrow.", "With spin–orbit coupling a gap in r²SCAN+rVV10 is usually too narrow, so it needn't be nearer the real one than the gap without."], "values": {"mean_charges_e": {"Tl": 0.77, "Ge": 1.11, "Cl": -0.63}, "mean_basin_volumes_Å3": {"Tl": 29.8, "Ge": 19.8, "Cl": 29.9}}, "structure": {"cell": {"a": 5.695, "b": 6.808, "c": 7.409, "beta": 103.89}, "sites": [["Tl", "2e", 0.1801, 0.25, 0.2843], ["Ge", "2e", 0.415, 0.25, 0.8833], ["Cl", "2e", 0.8155, 0.25, 0.8589], ["Cl", "4f", 0.2983, -0.0003, 0.6696]], "relaxed_in": "r²SCAN+rVV10", "starting_structure": "a calculated one from the Alexandria database"}, "ground_state": {"method": "r²SCAN+rVV10", "program": "our DFT code", "energy_above_hull_meV_per_atom": 0, "magnetic_order": "none"}, "run_times": {"this_property": ["Our DFT code, r²SCAN+rVV10 single point with Bader charges (10 atoms, 150 k-points): 15 s on 16 vCPUs (Intel Xeon)."]}}